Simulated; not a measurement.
{"formula": "Mn2Mo3O8", "space_group": "P6_3mc", "property": "magnetic ground state among collinear orders", "method": {"name": "r²SCAN+U (U = 1.7 eV on Mn and 2.7 eV on Mo)", "program": "dft", "known_error": "On oxides and halides with a U in our tests, it told rightly whether a magnet has a net moment or is an antiferromagnet in 158 of 184, missed measured ordered moments by 0.3 μB on average, and gave an order to 10 of 11 that really have none. Its competing phases and elements may have used one too. Put on one zero, their energies agreed within 0.13 meV per atom in nine of ten, but about one magnetic run in fifty ended in another state."}, "notes": ["The moments are spins alone, and a site's is that within a sphere whose radius is about 0.4 of its atom's shortest bond.", "A label such as Mn1 counts that element's sites, in the structure's order.", "In our tests on oxides, the gap in r²SCAN with a U missed measured ones by 0.5 eV on average, and was about as often too wide as too narrow.", "A U works against bonds between atoms of Mo or W, and favours moments in their place: in our tests with r²SCAN, it removed the pairs of MoO₂'s measured structure, and took the real La₂Mo₂O₇ from 9 to 67 meV per atom above the hull. This crystal has such bonds, so its energy above the hull is probably too high."], "caution": "Some of these results are doubtful; see the notes after them.", "structure": {"cell": {"a": 5.799, "c": 10.303}, "sites": [["Mn", "2b", "1/3", "2/3", 0], ["Mn", "2b", "1/3", "2/3", 0.4381], ["Mo", "6c", 0.1453, 0.8547, 0.7021], ["O", "2a", 0, 0, 0.0637], ["O", "2b", "1/3", "2/3", 0.8031], ["O", "6c", 0.1644, 0.8356, 0.3159], ["O", "6c", 0.4876, 0.5124, 0.5929]], "relaxed_in": "r²SCAN+U (U = 1.7 eV on Mn and 2.7 eV on Mo)", "starting_structure": "a measured one from the Crystallography Open Database"}, "values": {"magnetic_order": "antiferromagnetic", "kind_of_order_is_decided_in_this_method": true, "net_moment_μB_per_formula_unit": 0.0, "site_moments_μB": {"Mn1": [4.03, -4.03], "Mn2": [4.17, -4.17]}, "list_of_orders": [{"order": "spins opposed in all of the Mn1–Mn2 pairs at 3.41 Å, all at 4.50 Å and none of the Mn1–Mn1 pairs at 6.14 Å", "energy_meV_per_magnetic_atom": -11.6}, {"order": "the ground state's order (spins opposed in all of the Mn1–Mn2 pairs at 3.41 Å, none at 4.50 Å and all of the Mn1–Mn1 pairs at 6.14 Å)", "energy_meV_per_magnetic_atom": -11.6}, {"order": "spins opposed in 2/3 of the Mn1–Mn2 pairs at 3.41 Å, all at 4.50 Å and 1/3 of the Mn1–Mn1 pairs at 6.14 Å", "energy_meV_per_magnetic_atom": -10.2}, {"order": "parallel spins", "energy_meV_per_magnetic_atom": 0}]}, "measured": ["The measured magnetic order of its Mn atoms is ferrimagnetic, with the two Mn sites' moments antiparallel and cancelling, on a single crystal, at low temperature (quoted by Szaller et al., arXiv:2009.11683, 2020).", "The measured ordered moment of its Mn atoms is 4.2 μB, with the two Mn sites' moments constrained to be equal, at 2 K, by neutron diffraction, on a powder (McPhillips et al., 2024).", "A real order can be non-collinear, or repeat over a longer distance than any of the few arrangements that are calculated.", "An ordered moment that is measured by neutrons includes the orbital part, and in an antiferromagnet is lowered by zero-point fluctuations of the spins, while a calculated one is the spin within a sphere."], "ground_state": {"method": "r²SCAN+U", "program": "dft", "energy_above_hull_meV_per_atom": 72}, "notes_on_the_results": {"notes": ["By their coarse meshes of k-points, the list's energies can be several meV off.", "Started from a learned potential's guess instead, DFT relaxes the crystal into another form, with space group P6_3mc and 12.45 Å³ per atom, which is 16 meV per atom lower, and which the energy above the hull doesn't count. That form is antiferromagnetic, with moments of up to 4.22 μB within atomic spheres.", "Spins are opposed in all of the Mn1–Mn2 pairs at 3.41 Å and in none at 4.51 Å. The spins form alternating (100) layers, 1.7 to 3.3 Å apart.", "This is the lowest state found from ten collinear starts. The list's distances and energies, per Mn, are from rougher runs with fewer k-points, on the structure relaxed from parallel spins. With the two compared states relaxed and with the full k-points, this state lies 12.2 meV per Mn below parallel spins. The list leaves out further states, from −8.6 up."]}}